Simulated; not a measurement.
{"formula": "CaLaRh", "space_group": "P3m1", "property": "relaxed structure and formation energy", "method": {"name": "r²SCAN+rVV10", "program": "dft", "known_error": "On layered crystals in our tests, it missed measured formation enthalpies by 0.08 eV per atom and volumes by 1.9% on average. Its competing phases and elements may have used any of our builds. Put on one zero, their energies agreed within 0.13 meV per atom in nine of ten, but about one magnetic run in fifty ended in another state."}, "notes": ["A learned potential took the relaxation's first steps, and DFT finished it. No distortion of lower symmetry was looked for, except any that an order of spins or orbitals brings, so the crystal may be unstable against one.", "The hull is built from a list of measured and predicted phases of these elements, in the same method. Most of those were relaxed by a learned potential and then loosely by DFT, which in a few left the potential's cell as it was.", "In our tests the cohesive energies of 22 transition metals missed by 0.4 eV per atom on average, and a compound carries its elements' errors in proportion.", "The states at the Fermi level are averaged over about 0.1 eV.", "The formation energy is relative to fcc Ca, double hcp La and fcc Rh."], "structure": {"cell": {"a": 4.069, "c": 6.65}, "sites": [["Ca", "1a", 0, 0, 0], ["La", "1b", "1/3", "2/3", 0.4699], ["Rh", "1c", "2/3", "1/3", 0.2572]], "relaxed_in": "r²SCAN+rVV10", "before_relaxation": {"source": "a calculated one from the Alexandria database", "space_group": "P3m1", "cell": {"a": 4.118, "c": 6.628}, "sites": [["Ca", "1a", 0, 0, 0], ["La", "1b", "1/3", "2/3", 0.4711], ["Rh", "1c", "2/3", "1/3", 0.2565]]}}, "values": {"formation_energy_eV_per_atom": -0.41, "energy_above_hull_meV_per_atom": 108, "cohesive_energy_eV_per_atom": 4.5, "band_gap_eV": 0.0, "states_at_fermi_level_per_eV_per_atom": 0.31, "unenhanced_sommerfeld_coefficient_mJ_per_K2_per_mol_of_atoms": 0.73, "density_g_per_cm3": 4.91, "volume_Å3_per_atom": 31.79, "magnetic_order": "none", "dimensions_of_bonding": 2, "is_polar": true, "nearest_neighbours_Å": {"La–Rh": 2.74, "Ca–Rh": 2.91}, "neighbours": {"Ca": "3 Rh at 2.91 Å", "La": "3 Rh at 2.74 Å", "Rh": "3 La at 2.74 Å and 3 Ca at 2.91 Å"}, "shortest_distances_of_other_pairs_Å": {"Ca–La": 3.91}, "lowest_mixture_of_other_formulas": [{"formula": "LaRh", "space_group": "P6_3/mmc", "share_of_atoms": 0.667, "formation_energy_eV_per_atom": -0.777, "structure_is_from": "Alexandria"}, {"formula": "Ca", "share_of_atoms": 0.333}], "energy_above_that_mixture_meV_per_atom": 108}, "notes_on_the_results": {"notes": ["The strongest bonds, judged by their lengths, form layers, and the shortest contact between those is Ca–La at 4.24 Å.", "Another structure of this formula, one built by analogy with a form of LaMgRh, in space group Pnma, lies 31 meV per atom below the crystal. That structure has a formation energy of −0.441 eV per atom and 26.7 Å³ per atom, and is listed with 24 atoms in its primitive cell. On its own mesh of k-points, that structure's gap is zero in r²SCAN+rVV10.", "No lower state came from starting with parallel spins."]}, "run_times": {"relaxation_and_ground_state": ["The learned potential PET-MAD, first guess at the structure, which DFT may not use (3 atoms): 11 s on 4 vCPUs (Intel Xeon).", "r²SCAN+rVV10 single point, 4 runs (3 atoms): from 5 s (450 k-points, light settings) to 18 s (144 k-points, spin-polarised) on 4 vCPUs, summing to 44 s.", "r²SCAN+rVV10 relaxation (3 atoms, 450 k-points, 5 steps): 9 s on 4 vCPUs (AMD EPYC).", "r²SCAN+rVV10 relaxation (3 atoms, 2,560 k-points, 5 steps): 17 s on 16 vCPUs (AMD EPYC).", "r²SCAN+rVV10 single point with band energies (3 atoms, 576 k-points, bands at 274 k-points): 17 s on 4 vCPUs (Intel Xeon).", "Together these used 9.9 vCPU-minutes."]}}